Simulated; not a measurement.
{"step": "CH2C(O)CHC(CH2)O* → CH2C(O)CHC(CH)O* + H*", "face": "Co(0001)", "about": "Part of a network of reactions for the thermal atomic layer deposition of Co on itself. The slab was cut from the crystal at rev-vdW-DF2's lattice (a = 2.478, c = 4.003 Å), and is 6.0 Å thick, with its lowest 50% of atoms held. It's a magnet in rev-vdW-DF2, with up to 1.7 μB on an atom, and the learned potentials that proposed its structures take no spin. In rev-vdW-DF2's tests of this slab with Cl, CO and an adatom, a finer k-mesh than the energies' moved an energy of adsorption by up to 0.02 eV (1.2%), a wider cell (where the site was the same) by 0.01 eV (0.7%), and more held layers by 0.02 eV (0.9%), where the percentages are of those energies' mean size. r²SCAN+rVV10 makes the clean slab a stronger magnet than rev-vdW-DF2 does (1.80 μB an atom against 1.67), and can stand apart on it: counted from CH₄ and H₂, it puts a C atom 0.67 eV higher, against at most 0.13 on the pure metals without spin.", "method": "Plane-wave PAW DFT in our DFT code. rev-vdW-DF2 made the structures and vibrations, from starts that learned potentials proposed, and r²SCAN+rVV10, optB88-vdW and RPBE are single points on those structures. optB88-vdW is close kin to rev-vdW-DF2, so their agreement shows little, and RPBE has no dispersion, so it binds large fragments too weakly. A star marks what is adsorbed. Each fragment is alone in its cell on a clean face, where a film that grows is crowded and rough. Energies are electronic, with no zero-point energy unless they say so. The slab is Co64, with its lowest 32 atoms held, in a cell of 0.85 nm² by 22.5 Å, with a dipole correction. Its k-mesh is 2×2 shifted for structures and 3×3 shifted for energies, which are extrapolated from a Gaussian smearing of 0.2 eV. Each energy had a search for lower electronic states. rev-vdW-DF2's also tested for a magnet, and the other methods have spin only where it found one. Wavenumbers are with the slab held still, so by the reduced mass the stretch of a bond to one of its atoms is too low, by up to about half where that atom is much the lighter. Reactants and products are each at their lowest found, and apart, from runs that aren't among those timed here. Atoms count as bonded within 1.22 times the sum of their covalent radii plus 0.1 Å, and hollows of different stacking aren't told apart.", "search": "The learned potential PET-MAD began 18 scans and 40 guesses with the bonds half made, and refined the lowest, which it also tried at 24 other places. Another learned potential climbed from 32 copies of the lowest tops. DFT tried 2 of the lowest paths, and a lower one may exist. Moves between sites and conformers are taken to be faster than the step. One calculator jumped between all these structures, which is the likely cause of any warning on its trajectory's energy.", "known_errors": ["Against 15 barriers of small molecules on Ru, Rh, Ir and NiAl, derived from measurements (three are those of functionals that match molecular beams, one of them RPBE), the mean absolute error was 0.41 eV (46% of the mean size) in rev-vdW-DF2, 0.50 (55%) in r²SCAN+rVV10, 0.35 (39%) in optB88-vdW and 0.16 (18%) in RPBE. On average rev-vdW-DF2 put the 7 from the gas 0.56 eV (77%) too low, the 5 splittings on the surface 0.29 eV (31%) too low and the 3 recombinations 0.28 eV (22%) too high. In rev-vdW-DF2, 29 differences between them of over 0.2 eV (0.87 on average) were 58% off, and 86% had the right sign. So rev-vdW-DF2 missed our pass mark (0.2 eV and 25%, with differences under 50% off and 85% right in sign). RPBE met it. Trends between faces are barely tested. No measured case had a halogen, a precursor or a large ligand, or was on Mo or a silicide.", "A random 162 steps were searched again on PET-MAD alone, about three times as hard and from another seed. In rev-vdW-DF2 its top was over 0.1 eV lower (about 14% of a typical barrier) in 24, and that much higher in 11. Only 10 of the lower ones were converged saddles that lead to the products, and those were at most 0.5 eV lower.", "As a test of the program alone, VASP made r²SCAN+rVV10 single points on the same structures for 1099 steps of smaller fragments without spin. Its barriers differed from our DFT code's by a mean 0.004 eV (0.6% of their mean size), and by at most 0.03."], "outcome": "The top is a saddle that was converged on DFT's forces, with a negative curvature along its mode. DFT relaxations from its two sides gave the structures before and after it. Those could stop at 0.05 eV/Å, so either may be a shelf and no true minimum.", "top_above_the_reactants_eV": {"rev-vdW-DF2": 0.79, "r²SCAN+rVV10": 0.98, "optB88-vdW": 0.86, "RPBE": 0.91, "range": "0.19 eV, 21% of their mean size (0.19 eV without RPBE)"}, "reaction_energy_eV": {"rev-vdW-DF2": 0.21, "r²SCAN+rVV10": 0.13, "optB88-vdW": 0.27, "RPBE": 0.32, "range": "0.19 eV, 82% of their mean size (0.14 eV without RPBE)", "signs": "agree"}, "rates": {"about": "By transition-state theory, at kT/h over the highest in free energy of the top and the two sides, with no tunnelling, diffusion or count of equivalent paths. Where two fragments meet, a constant is per site, and is to be multiplied by both coverages. The adsorbate's atoms vibrate harmonically on a rigid slab, with imaginary modes and those under 50 cm⁻¹ raised to that, which understates the entropy of what is loosely bound.", "°C": [200, 300, 400], "forward": {"rev-vdW-DF2_zero_point_change_to_the_top_eV": -0.16, "rev-vdW-DF2_prefactor_over_the_top_at_300_°C_per_s": "1.0e+13", "log10_rate_constant_per_s": {"rev-vdW-DF2": [6.2, 7.5, 8.4], "r²SCAN+rVV10": [4.2, 5.8, 7.0], "optB88-vdW": [5.5, 6.9, 7.8], "RPBE": [4.9, 6.4, 7.5], "range": [2.0, 1.7, 1.4], "range_without_RPBE": [2.0, 1.7, 1.4]}}, "backward": {"rev-vdW-DF2_zero_point_change_to_the_top_eV": -0.04, "rev-vdW-DF2_prefactor_over_the_top_at_300_°C_per_s": "2.1e+13", "log10_rate_constant_per_s": {"rev-vdW-DF2": [7.4, 8.5, 9.3], "r²SCAN+rVV10": [4.5, 6.1, 7.3], "optB88-vdW": [7.3, 8.5, 9.2], "RPBE": [7.2, 8.4, 9.2], "range": [2.9, 2.4, 2.0], "range_without_RPBE": [2.9, 2.4, 2.0]}}}, "in_rev-vdW-DF2": {"apart": {"CH2C(O)CHC(CH2)O*": "C to 2 Co (×2); C to 1 Co (×2); O to 2 Co (×2)", "CH2C(O)CHC(CH)O*": "C to 3 Co; C to 1 Co (×3); O to 2 Co (×2); C to 2 Co", "H*": "H to 3 Co"}, "along_the_path": {"before": {"eV_against_the_top_on_the_structures_mesh": -0.77, "parting_C9–H11_Å": 1.11, "bonded": "C to 2 Co (×2); C to 1 Co (×2); O to 2 Co (×2)"}, "top": {"eV_against_the_top_on_the_structures_mesh": 0.0, "parting_C9–H11_Å": 1.76, "bonded": "C to 2 Co; C to 1 Co (×2); O to 2 Co (×2); C to 3 Co; H to 1 Co"}, "after": {"eV_against_the_top_on_the_structures_mesh": -0.36, "parting_C9–H11_Å": 2.71, "bonded": "C to 2 Co; C to 1 Co (×2); O to 2 Co (×2); C to 3 Co; H to 3 Co"}}, "at_the_top": {"bonds_to_the_slab_Å": {"C1–Co(s)": [2.16, 2.27], "C4–Co(s)": [2.01], "O5–Co(s)": [2.04, 2.1], "C8–Co(s)": [1.99], "C9–Co(s)": [1.89, 2.03, 2.28], "H11–Co(s)": [1.53], "O12–Co(s)": [1.99, 2.19]}, "own_bonds_Å": {"C1–C4": 1.46, "C4–O5": 1.35, "C4–C6": 1.44, "C6–C8": 1.45, "C8–C9": 1.47, "C8–O12": 1.34}, "bader_charge_e": -1.68, "bader_charges_e": {"C1": -0.26, "C4": 0.51, "O5": -1.06, "C6": -0.11, "C8": 0.54, "C9": -0.35, "O12": -1.06}, "work_function_eV": {"clean": 5.21, "with_it": 4.6}, "d_band_centre_of_the_bonded_atoms_when_clean_eV": -1.39, "moment_of_the_cell_μB": {"clean": 106.89, "with_it": 105.25}, "largest_move_of_a_slab_atom_Å": 0.21, "wavenumbers_cm-1": "805i 136 141 178 240 262 289 291 303 339 395 404 504 573 595 609 671 686 735 804 855 894 930 980 1045 1108 1194 1266 1269 1351 1392 1789 2847 2859 2989 3036", "structure_Å": "C1 0.00 0.00 1.84; H2 -0.92 0.55 2.11; H3 0.89 0.43 2.32; C4 -0.13 -1.45 1.93; O5 -1.35 -2.00 1.73; C6 1.06 -2.25 2.04; H7 1.96 -1.73 2.39; C8 1.17 -3.68 1.86; C9 2.51 -4.20 1.50; H10 3.34 -3.82 2.14; H11 2.43 -5.95 1.53; O12 0.08 -4.44 1.72; Co(s) -0.96 0.98 0.04; Co(s) 0.34 -1.10 0.02; Co(s) -1.07 -3.38 0.18; Co(s) -2.25 -1.22 0.07; Co(s) 1.59 -3.25 -0.05; Co(s) 2.74 -5.47 0.12; Co(s) 4.00 -3.32 0.01; Co(s) 0.21 -5.48 0.04"}}, "doubts": ["Some of these results are doubtful; see the notes after them."], "notes_on_the_results": {"doubts": ["CH2C(O)CHC(CH)O* changes the cell's moment by -1.7 μB in rev-vdW-DF2, but by +0.5 in r²SCAN+rVV10, so their magnetic states may differ."]}, "run_times": ["a search for a fragment's poses with the learned potential PET-MAD (76 atoms): 588 s on 16 vCPUs (AMD EPYC).", "a search for a step's saddles with the learned potential PET-MAD (76 atoms): 849 s on 16 vCPUs (Intel Xeon).", "rev-vdW-DF2 search for a saddle and its ends in our DFT code, with the learned potential PET-MAD choosing the steps (76 atoms): 2,744 s on 16 vCPUs (Intel Xeon).", "rev-vdW-DF2 relaxation of a slab in our DFT code (64 atoms): 82 s on 16 vCPUs (Intel Xeon).", "rev-vdW-DF2 single point on a slab in our DFT code, with a search for lower electronic states, 3 runs (64 to 76 atoms): 138 to 333 s each on 16 vCPUs (Intel Xeon).", "r²SCAN+rVV10 single point on a slab in our DFT code, with a search for lower electronic states, 2 runs (64 to 76 atoms): 241 to 461 s each on 16 vCPUs (AMD EPYC).", "optB88-vdW single point on a slab in our DFT code, with a search for lower electronic states, 2 runs (64 to 76 atoms): 184 to 277 s each on 16 vCPUs (AMD EPYC, Intel Xeon).", "RPBE single point on a slab in our DFT code, with a search for lower electronic states, 2 runs (64 to 76 atoms): 124 to 220 s each on 16 vCPUs (AMD EPYC, Intel Xeon).", "searches for saddles and their ends with a learned potential, and not DFT (76 atoms): 15 s on one shared H100.", "rev-vdW-DF2 force constants of an adsorbate by finite differences in our DFT code, 2 runs (76 atoms): 774 to 835 s each on 16 vCPUs (AMD EPYC)."]}